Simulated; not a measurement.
{"formula": "RbNaZn2P2", "space_group": "P-3m1", "property": "spin–orbit splittings at the band edges", "method": {"name": "r²SCAN with spin–orbit coupling", "program": "dft", "known_error": "In our tests on 11 semiconductors with no atom heavier than tellurium, r²SCAN's split-off energies were typically 5% under the measured ones (in Carrier and Wei, arXiv:cond-mat/0403409), while its gaps are usually too narrow, and its spin splittings have had only one test against measurement (Sakano et al., arXiv:1205.3005)."}, "notes": ["The bands, and so the gap, were made self-consistent with spin–orbit coupling, with no atom moved.", "The crystal has an inversion, which with time reversal keeps every level twofold, so no band's spins are split.", "The remaining notes are on the crystal's structure and ground state.", "The gap in r²SCAN is typically 20 to 30% too narrow, by our tests."], "structure": {"cell": {"a": 4.046, "c": 9.678}, "sites": [["Rb", "1a", 0, 0, 0], ["Na", "1b", 0, 0, 0.5], ["Zn", "2d", "1/3", "2/3", 0.2854], ["P", "2d", "1/3", "2/3", 0.7206]], "relaxed_in": "r²SCAN", "starting_structure": "a calculated one from the Open Quantum Materials Database"}, "values": {"r²SCAN_gap_without_the_coupling_eV": 1.31, "r²SCAN_gap_with_the_coupling_eV": 1.29, "valence_top_at": "Γ", "conduction_bottom_at": "Γ", "valence_spin_splitting_meV": 0, "valence_spin_splitting_coefficient_α_eV_Å": 0, "conduction_spin_splitting_meV": 0, "conduction_spin_splitting_coefficient_α_eV_Å": 0}, "ground_state": {"method": "r²SCAN", "program": "dft", "energy_above_hull_meV_per_atom": 0, "magnetic_order": "none"}, "notes_on_the_results": {"notes": ["Without the coupling, neither edge is a threefold level that lies clear of the other bands, so no split-off energy is given."]}, "run_times": {"this_property": ["r²SCAN+SOC single point with band energies (6 atoms, 72 k-points, with a search for the band edges over many further k-points): 7 s on 16 vCPUs (AMD EPYC)."]}}